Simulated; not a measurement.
{"formula": "K2ZnMnF6", "space_group": "Fm-3m", "property": "relaxed structure and formation energy", "method": {"name": "r²SCAN+U (U = 1.7 eV on Mn)", "program": "dft", "known_error": "On oxides and halides with a U in our tests, it missed measured formation enthalpies by 0.03 eV per atom and volumes by 1% on average. Its competing phases and elements may have used any of our builds. Put on one zero, their energies agreed within 0.13 meV per atom in nine of ten, but about one magnetic run in fifty ended in another state."}, "notes": ["A learned potential took the relaxation's first steps, and DFT finished it. No distortion of lower symmetry was looked for, except any that an order of spins or orbitals brings, so the crystal may be unstable against one.", "The hull is built from a list of measured and predicted phases of these elements, in the same method. Most of those were relaxed by a learned potential and then loosely by DFT, which in a few left the potential's cell as it was.", "The energies of the metals with a U, and of O₂, F₂ and Cl₂, each have a shift that is fitted to measured formation enthalpies.", "In our tests on fluorides of Cr and Co, the method favoured the metal's higher valence by about 0.2 eV per metal atom, which bears on the energy above the hull.", "The formation energy is relative to bcc K, hcp Zn, Mn's fitted energy and F₂'s fitted energy.", "Our list of phases has no other structure of this formula, so none was compared.", "Its gap is called direct or indirect in the zone of the magnetic cell, which is twice as large as the crystal's primitive cell and folds its bands.", "In our tests on five chlorides and bromides, the gap in r²SCAN with a U was up to 1.5 eV too narrow. We have tested no fluoride, whose gap may be several eV too narrow.", "r²SCAN+U can choose the wrong magnetic order, or give one to a crystal that really has none."], "values": {"formation_energy_eV_per_atom": -2.942, "energy_above_hull_meV_per_atom": 1, "band_gap_eV": 3.48, "gap_is_direct": true, "least_direct_gap_eV": 3.48, "density_g_per_cm3": 3.71, "volume_Å3_per_atom": 13.97, "magnetic_order": "antiferromagnetic", "kind_of_order_is_decided_in_this_method": true, "net_moment_μB_per_formula_unit": 0.0, "dimensions_of_bonding": 3, "is_polar": false, "nearest_neighbours_Å": {"Zn–F": 2.02, "Mn–F": 2.1, "K–F": 2.91}, "neighbours": {"K": "12 F at 2.91 Å [KF₁₂ cuboctahedron]", "Zn": "6 F at 2.02 Å [ZnF₆ octahedron]", "Mn": "6 F at 2.10 Å [MnF₆ octahedron]", "F": "1 Zn at 2.02 Å, 1 Mn at 2.10 Å (Zn–F–Mn 180°) and 4 K at 2.91 Å"}, "shortest_distances_of_other_pairs_Å": {"K–Zn": 3.57, "K–Mn": 3.57}, "lowest_mixture_of_other_formulas": [{"formula": "KMnF3", "space_group": "I4/mcm", "share_of_atoms": 0.5, "formation_energy_eV_per_atom": -3.037, "structure_is_from": "the Materials Project"}, {"formula": "KZnF3", "space_group": "Pm-3m", "share_of_atoms": 0.5, "formation_energy_eV_per_atom": -2.848}], "energy_above_that_mixture_meV_per_atom": 1}, "structure": {"cell": {"a": 8.237}, "sites": [["K", "8c", 0.25, 0.25, 0.25], ["Zn", "4a", 0, 0, 0], ["Mn", "4b", 0.5, 0.5, 0.5], ["F", "24e", 0.2454, 0, 0]], "relaxed_in": "r²SCAN+U (U = 1.7 eV on Mn)", "before_relaxation": {"source": "a calculated one from the Alexandria database", "space_group": "Fm-3m", "cell": {"a": 8.385}, "sites": [["K", "8c", 0.25, 0.25, 0.25], ["Zn", "4a", 0, 0, 0], ["Mn", "4b", 0.5, 0.5, 0.5], ["F", "24e", 0.2461, 0, 0]]}}, "notes_on_the_results": {"notes": ["Through its 6 F, Zn shares corners with 6 Mn. Through its 6 F, Mn shares corners with 6 Zn. That count leaves out K.", "The relaxed crystal is itself among the listed phases, one from Alexandria.", "Occupations of the d shells' natural orbitals, out of 1 for each spin, with U = 1.7 eV on Mn: Mn, majority 1.00 × 3, 0.99 × 2 and minority 0.07 × 2, 0.03 × 3."]}, "run_times": {"relaxation_and_ground_state": ["The learned potential PET-OMat, first guess at the structure, which DFT may not use (10 atoms): 7 s on 4 vCPUs (Intel Xeon).", "r²SCAN+U single point, 6 runs (spin-polarised): from 5 s (20 atoms, 32 k-points, light settings) to 10 s (10 atoms, 7×7×7 k-mesh) on 4 vCPUs, summing to 39 s.", "r²SCAN+U single point (20 atoms, 216 k-points, spin-polarised): 10 s on 16 vCPUs (Intel Xeon).", "r²SCAN+U relaxation (10 atoms, 4×4×4 k-mesh, spin-polarised, 5 steps): 10 s on 4 vCPUs (Intel Xeon).", "r²SCAN+U single point with band energies, 2 runs (20 atoms, 216 k-points, spin-polarised): 12 s (bands at 19 k-points) and 24 s (bands at 64 k-points) on 16 vCPUs (Intel Xeon).", "Together these used 16 vCPU-minutes."]}}